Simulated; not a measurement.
{"material": "amorphous As₄₅S₅₅", "family": "infrared chalcogenide glasses", "design": {"base": "S", "second": "As", "second_percent": 45, "third": null, "third_percent": 0, "fourth": null, "fourth_percent": 0}, "nominal_atomic_percent": {"As": 45.0, "S": 55.0}, "method": "One cell of this glass, which learned potentials quenched from the melt and DFT then relaxed. One cell's values scatter about the glass's. The melts were cooled under a load, which was chosen to bring six trial glasses near their measured densities. So fast a quench leaves more disorder than a real glass has, and the composition may really crystallise or unmix. VASP then calculated the cells in r²SCAN+rVV10 at one k-point, without spin. A cell counts as relaxed if no force is over 0.15 eV/Å. A learned potential proposes how the ions follow a strain or a field, and directions in which it slides are pinned. That can leave one cell's modulus a fifth too high. The moduli are Voigt's averages, an upper bound. Neighbours are counted within 0.4 Å of the sum of their covalent radii but not across four-membered rings, and their means are over the atoms. The mean bond length averages each kind of bond's median. The formation energy is from the elements' crystals and molecules, whose runs had their own cutoff and k-meshes, with no correction. The electrons' responses are plain r²SCAN's. The spectrum is of independent electrons on a finer mesh, with the empty bands raised by HSE06's shift. Tauc's line is fitted where α is 100,000 to 400,000 per cm. The index is at 1550 nm, from that spectrum alone. The index leaves out the defects' absorption, below the Tauc gap or under 0.25 eV in r²SCAN. A nearly gapless cell's index can be a fifth from the others'.", "check_against_measurements": {"summary": "Against measurements on chalcogenide films and glasses, this method's mean error, and its root-mean-square error in a change, were: density 3% low and 4% (32 cases, and 1 with no value); Young's modulus 14% low and 20% (32 cases); index 7% high and 11% (18 cases); dielectric constant κ 4% high and 24% (8 cases, and 2 with no value); Tauc gap 22% low and 29% (27 cases). Over amorphous materials of all sorts, they were 1% high and 2% for 50 bond lengths, and 1% high and 13% for 53 coordination numbers. Between like materials the Tauc gap did no better than predicting no change. There were too few cases to judge dielectric constant κ. No formation energy or thermal conductivity was compared.", "properties": {"density": {"bar": "met", "least_change_taken_as_resolved": "10%"}, "Young's modulus": {"bar": "missed, with an error in a change of 20%, against a bar of 13% and 44% for predicting no change", "least_change_taken_as_resolved": "22%"}, "refractive index": {"bar": "missed, with an error in a change of 11%, against a bar of 3.5% and 22% for predicting no change", "least_change_taken_as_resolved": "13%"}, "mean bond length": {"bar": "missed, with an error in a change of 2.7% among films, against a bar of 2% and 22% for predicting no change", "least_change_taken_as_resolved": "4%"}, "mean coordination number": {"bar": "missed, with an error in a change of 13% (15% among films), against a bar of 10% and 69% for predicting no change", "least_change_taken_as_resolved": "17%"}}, "failed": {"Tauc gap, between like materials": "an error in a change of 29%, against a bar of 9% and 24% for predicting no change"}}, "atoms_in_the_cell": {"As": 44, "S": 54}, "density_g_per_cm3": 3.281, "youngs_modulus_gpa": 15.379, "mean_coordination": 2.449, "mean_bond_length_angstrom": 2.302, "formation_energy_ev_per_atom": -0.05, "static_dielectric_constant": 10.312, "refractive_index": 2.595, "tauc_gap_ev": 1.779, "bulk_modulus_gpa": 13.021, "shear_modulus_gpa": 5.901, "electronic_dielectric_constant": 6.53, "hse06_gap_between_levels_at_gamma_ev": 2.055, "failures": [], "structure_from_the_learned_potential": {"cubic_cell_side_angstrom": 13.719, "positions_angstrom": {"As": [[6.583, 3.24, 2.242], [11.366, 5.902, 13.296], [1.183, 3.182, 8.06], [7.294, 5.832, 6.577], [12.573, 11.735, 0.649], [3.177, 11.71, 0.555], [0.18, 5.354, 2.581], [0.359, 12.069, 4.703], [0.488, 8.121, 5.199], [5.134, 2.996, 5.618], [13.076, 8.53, 2.996], [2.836, 5.992, 10.75], [7.702, 12.559, 10.88], [10.236, 3.675, 0.12], [8.944, 7.565, 11.297], [6.75, 1.047, 13.21], [6.304, 7.373, 9.185], [13.659, 1.695, 9.655], [11.328, 13.502, 3.664], [11.082, 2.052, 7.866], [7.986, 11.799, 2.457], [12.941, 2.286, 0.946], [7.083, 6.607, 2.781], [13.527, 4.663, 11.055], [2.35, 1.227, 1.744], [12.806, 11.105, 10.817], [2.625, 2.789, 12.476], [3.66, 9.3, 10.059], [1.085, 7.457, 1.584], [3.484, 1.488, 10.478], [2.691, 1.045, 5.067], [9.977, 4.145, 5.484], [4.003, 5.902, 2.112], [12.416, 9.006, 12.074], [5.128, 11.309, 6.872], [7.648, 9.745, 4.728], [7.705, 2.188, 7.228], [8.675, 10.91, 12.582], [2.409, 11.06, 11.31], [8.881, 4.301, 7.733], [2.21, 9.995, 7.081], [8.471, 10.649, 8.148], [8.361, 2.53, 10.764], [11.989, 6.567, 6.949]], "S": [[3.877, 7.758, 11.704], [0.276, 5.069, 8.872], [12.7, 0.469, 7.949], [8.062, 7.637, 7.707], [4.052, 2.048, 0.388], [1.167, 10.673, 3.263], [13.515, 0.339, 3.537], [11.71, 2.308, 12.766], [0.304, 4.266, 0.568], [4.53, 0.937, 6.402], [9.534, 0.96, 6.637], [8.421, 11.508, 6.046], [9.274, 12.494, 9.283], [11.817, 11.574, 4.727], [12.113, 12.626, 12.29], [2.993, 7.818, 2.756], [0.064, 5.942, 5.694], [3.228, 11.879, 7.996], [8.306, 4.713, 2.559], [7.066, 11.514, 0.389], [4.234, 9.243, 6.387], [1.764, 8.721, 8.935], [3.113, 3.221, 4.536], [11.984, 3.34, 6.206], [7.326, 6.052, 10.748], [10.27, 6.392, 5.423], [3.8, 4.71, 12.368], [4.245, 12.001, 12.249], [8.831, 0.526, 12.054], [1.615, 13.362, 0.351], [10.991, 9.756, 10.468], [3.593, 0.039, 3.195], [5.308, 5.809, 4.007], [11.546, 9.714, 0.303], [10.8, 12.884, 1.484], [3.244, 3.177, 9.005], [1.855, 10.133, 13.315], [7.843, 1.514, 1.401], [7.41, 9.186, 11.786], [6.773, 3.121, 12.246], [1.603, 0.286, 10.114], [9.109, 9.884, 2.993], [11.168, 3.075, 2.124], [11.374, 5.373, 11.018], [11.953, 6.458, 2.545], [5.803, 6.642, 0.914], [6.939, 1.645, 9.284], [6.568, 2.036, 4.135], [6.133, 10.95, 3.545], [0.863, 6.543, 11.746], [6.291, 10.851, 8.785], [12.462, 8.764, 6.53], [5.475, 5.66, 7.927], [9.287, 6.862, 13.416]]}}, "structure_relaxed_by_dft": {"cubic_cell_side_angstrom": 13.652, "positions_angstrom": {"As": [[6.511, 3.217, 1.985], [11.347, 6.026, 13.489], [0.969, 2.661, 7.902], [7.304, 5.558, 6.501], [12.364, 11.911, 0.314], [3.911, 12.347, 0.501], [13.203, 5.597, 2.781], [0.107, 12.162, 4.611], [0.901, 8.704, 5.618], [5.122, 3.025, 5.333], [13.189, 8.977, 3.499], [2.683, 5.922, 10.637], [7.559, 12.241, 10.515], [10.394, 3.695, 13.39], [8.807, 7.374, 11.302], [6.667, 0.912, 13.057], [6.076, 6.905, 9.127], [13.345, 1.278, 9.528], [11.083, 13.611, 3.46], [11.082, 1.86, 7.351], [7.996, 11.687, 2.377], [12.93, 2.473, 1.164], [6.975, 6.533, 2.742], [13.11, 4.283, 10.555], [2.236, 1.256, 1.867], [12.851, 10.993, 10.694], [2.432, 2.686, 12.538], [3.855, 9.251, 10.358], [0.789, 7.59, 1.892], [3.27, 1.466, 10.452], [2.533, 1.196, 5.279], [10.241, 4.453, 5.403], [3.851, 5.818, 2.127], [12.923, 9.036, 12.26], [5.554, 11.55, 7.341], [7.746, 9.482, 4.533], [7.754, 2.235, 6.964], [8.495, 10.666, 12.335], [2.71, 10.918, 11.783], [9.098, 4.239, 7.671], [2.448, 10.628, 7.475], [8.892, 10.393, 7.988], [8.161, 2.407, 10.567], [12.521, 7.025, 7.421]], "S": [[3.269, 7.724, 11.923], [13.142, 4.331, 8.227], [12.557, 0.138, 7.633], [7.653, 7.514, 7.59], [3.944, 2.096, 0.499], [0.724, 10.802, 2.893], [13.324, 0.362, 3.339], [12.087, 2.314, 12.746], [0.248, 4.57, 0.89], [4.464, 1.125, 6.462], [9.36, 0.777, 6.369], [8.342, 11.255, 5.958], [9.402, 12.277, 9.178], [11.532, 11.761, 4.741], [11.613, 12.466, 11.871], [2.745, 7.581, 3.042], [0.774, 6.544, 6.296], [3.825, 12.082, 8.704], [8.19, 4.617, 2.542], [7.103, 11.575, 0.246], [4.331, 9.871, 6.412], [1.971, 9.08, 9.06], [2.964, 3.283, 4.515], [11.924, 2.919, 5.509], [7.265, 5.777, 10.713], [11.0, 6.573, 5.69], [3.501, 4.681, 12.376], [4.357, 12.498, 11.912], [8.626, 0.434, 11.843], [1.781, 13.225, 0.451], [11.516, 9.178, 10.488], [3.212, 13.609, 3.435], [5.201, 5.755, 3.984], [11.631, 9.77, 0.321], [10.564, 12.852, 1.339], [2.653, 3.32, 9.267], [3.282, 10.193, 0.214], [7.9, 1.605, 1.168], [7.172, 8.874, 11.908], [6.422, 2.902, 11.922], [1.445, 0.061, 10.216], [9.189, 9.805, 2.784], [10.94, 3.039, 1.993], [11.004, 4.852, 10.783], [11.244, 6.529, 2.092], [5.628, 6.657, 0.925], [6.888, 1.512, 8.926], [6.216, 1.828, 3.752], [6.186, 10.709, 3.471], [0.48, 6.259, 11.056], [6.761, 10.264, 8.905], [12.749, 9.264, 6.896], [5.543, 5.08, 7.846], [9.151, 6.746, 13.431]]}}, "run_times": ["melt and quench on a learned NEP in LAMMPS, and an anneal on PET-MAD-S 1.6, 6 runs (98 to 102 atoms): 1,217 to 1,537 s each on 4 vCPUs (AMD EPYC).", "r²SCAN+rVV10 relaxation in VASP, 6 runs (98 to 102 atoms): 311 to 1,939 s each on 16 vCPUs (AMD EPYC, Intel Xeon).", "r²SCAN response to a field in VASP, 4 runs (98 to 102 atoms): 1,039 to 4,708 s each on 16 vCPUs (AMD EPYC, Intel Xeon).", "r²SCAN+rVV10 force constants in VASP, 4 runs (98 to 102 atoms): 478 to 748 s each on 16 vCPUs (AMD EPYC, Intel Xeon).", "r²SCAN+rVV10 elastic constants in VASP, 5 runs (98 to 102 atoms): 613 to 1,278 s each on 16 vCPUs (Intel Xeon).", "HSE06 levels in VASP, 4 runs (98 to 102 atoms): 133 to 203 s each on 16 vCPUs (AMD EPYC, Intel Xeon).", "r²SCAN optical spectrum in VASP, 4 runs (98 to 102 atoms): 396 to 467 s each on 16 vCPUs (Intel Xeon).", "r²SCAN+rVV10 elastic constants in VASP, with no result: 1,058 s on 16 vCPUs (AMD EPYC)."]}